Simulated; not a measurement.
{"formula": "KTlUO4", "space_group": "I4mm", "property": "Bader charges", "method": {"name": "r²SCAN, with Bader's analysis of the density", "program": "our DFT code", "known_error": "In our tests on over 100 crystals, our DFT code's and VASP's mean charges of an element differed by 0.01 e in the median, and by about 0.3 e at most, in perchlorates, where our DFT code's match a calculation with all the electrons."}, "notes": ["Sites are numbered by element in the order of the structure's list, and are given only where an element's atoms differ by 0.05 e or more.", "A Bader charge is not an oxidation state: in a salt it's usually smaller, and in an alloy it also counts how the atoms share the space.", "Our own script averages the atoms' charges, and gives any maximum of the density on a bond between two like atoms of a non-metal or metalloid to those atoms.", "The values leave out spin–orbit coupling.", "The remaining notes are on the crystal's structure and ground state.", "Where empty 5f levels set the gap, that in r²SCAN can be far narrower than a hybrid functional's, and we haven't tested it against measurement.", "With spin–orbit coupling a gap in r²SCAN is usually too narrow, so it needn't be nearer the real one than the gap without."], "values": {"mean_charges_e": {"K": 0.87, "Tl": 0.76, "U": 2.96, "O": -1.15}, "charges_of_unlike_sites_e": {"O1": -1.1, "O2": -1.1, "O3": -1.2}, "mean_basin_volumes_Å3": {"K": 20.6, "Tl": 29.8, "U": 14.0, "O": 15.8}}, "structure": {"cell": {"a": 4.349, "c": 13.534}, "sites": [["K", "2a", 0, 0, 0], ["Tl", "2a", 0, 0, 0.3055], ["U", "2a", 0, 0, 0.6543], ["O", "2a", 0, 0, 0.5126], ["O", "2a", 0, 0, 0.7971], ["O", "4b", 0, 0.5, 0.1524]], "relaxed_in": "r²SCAN", "starting_structure": "a calculated one from the Alexandria database"}, "ground_state": {"method": "r²SCAN", "program": "our DFT code", "energy_above_hull_meV_per_atom": 16, "magnetic_order": "none"}, "run_times": {"this_property": ["Our DFT code, r²SCAN single point with Bader charges (7 atoms, 288 k-points): 34 s on 4 vCPUs (Intel Xeon)."]}}